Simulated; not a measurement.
{"formula": "In4GeSb2Te", "space_group": "I-42m", "property": "refractive index and optical absorption", "method": {"name": "r²SCAN+rVV10 by independent particles, moved to HSE06's gap, without excitons, local fields, phonons or spin–orbit coupling", "program": "dft"}, "notes": ["The remaining notes are on the crystal's structure and ground state.", "Without spin–orbit coupling, a narrow gap in r²SCAN+rVV10 of a compound of Sb, Te, Hg or Tl can be too wide as well as too narrow.", "With spin–orbit coupling a gap in r²SCAN+rVV10 is usually too narrow, so it needn't be nearer the real one than the gap without."], "caution": "Some of these results are doubtful; see the notes after them.", "structure": {"cell": {"a": 6.443, "c": 12.898}, "sites": [["In", "8i", 0.2283, 0.2283, 0.1226], ["Ge", "2a", 0, 0, 0], ["Sb", "4d", 0, 0.5, 0.25], ["Te", "2b", 0, 0, 0.5]], "relaxed_in": "r²SCAN+rVV10", "starting_structure": "a calculated one from the Materials Project"}, "values": {"refractive_index_at_589_nm": null, "onset_of_direct_absorption_at_1_per_μm_eV": null}, "ground_state": {"method": "r²SCAN+rVV10", "program": "dft", "energy_above_hull_meV_per_atom": 6, "magnetic_order": "none"}, "notes_on_the_results": {"notes": ["The unshifted direct gap is under 0.15 eV. The dipoles grow as one over that gap, and a shift doesn't shrink them, so the absorption near the edge can be far too high. So none of the figures in these notes is given as a value.", "Optical spectrum by independent particles, in the DFT code with r²SCAN+rVV10, without excitons, local fields, phonons or spin–orbit coupling. Every transition is moved up by 0.25 eV, which makes the least direct gap 0.39 eV, as in HSE06. That is also its band gap.", "The transition across r²SCAN+rVV10's least direct gap, at Γ, is allowed: its Kane energy 2|p|²/m is 9.9 eV, as a mean over polarisations (15 across c and 0.00 along c). That is summed over the 2 transitions within about 0.03 eV of the lowest. Another strong one lies only 0.06 eV higher, and isn't counted.", "Averaged over polarisations, absorption reaches 1 per μm (10⁴ cm⁻¹) at 0.50 eV, which is 0.11 eV above the band gap of 0.39 eV, and 10 per μm at 1.77 eV. At 589 nm (2.10 eV) it is 38 per μm.", "The polarisations' onsets lie close together: their spread, from where one reaches 1 per μm to where all do, is 0.08 eV.", "Up to 7 eV, the mean ε₂ has peaks of 15 at 2.2 eV and 21 at 4.0 eV.", "With the ions held, the mean permittivity is 13.89 in the static limit, for a long-wave index of 3.73 and a birefringence of 0.026. At 589 nm the mean refractive index is 4.32 (4.29 across c and 4.39 along c), with a birefringence of 0.104. That photon's energy lies above the direct gap, so the index there is the real part of a complex one, and can change fast with the wavelength. The mean index doesn't rise from 656 nm to 486, where it is 4.63 and 3.56, so it has no Abbe number.", "Sunlight (AM1.5G) offers 67.0 mA/cm² above the band gap of 0.39 eV, of which a film 500 nm thick on a mirror, with no reflection at its front, absorbs 63.5. With only the radiative loss of a perfect absorber with that gap, the film's efficiency would be 8.8%.", "The shift exceeds the gap that it corrects, so the strength of the absorption near the edge is uncertain."], "on_the_method": {"known_error": "Our tests don't cover a spectrum that fails its checks."}}, "run_times": {"this_property": ["HSE06 single point with band energies, 3 runs (8 atoms, 75 k-points): from 83 s (bands at 2 k-points) to 2.1 min (bands at 3 k-points) on 16 vCPUs, summing to 5.0 min.", "r²SCAN+rVV10 single point with independent-particle optics, 2 runs (8 atoms, 147 k-points): 34 s (1 k-point for the optics, 12 empty bands) and 5.3 min (47 empty bands) on 4 vCPUs (AMD EPYC).", "Together these used 1.7 vCPU-hours."]}}